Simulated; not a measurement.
{"formula": "BaMgS2", "space_group": "P2_1/c", "property": "spin–orbit splittings at the band edges", "method": {"name": "r²SCAN with spin–orbit coupling", "program": "dft", "known_error": "In our tests on 11 semiconductors with no atom heavier than tellurium, r²SCAN's split-off energies were typically 5% under the measured ones (in Carrier and Wei, arXiv:cond-mat/0403409), while its gaps are usually too narrow, and its spin splittings have had only one test against measurement (Sakano et al., arXiv:1205.3005)."}, "notes": ["The bands, and so the gap, were made self-consistent with spin–orbit coupling, with no atom moved.", "The crystal has an inversion, which with time reversal keeps every level twofold, so no band's spins are split.", "Coordinates of k are in the reciprocal axes of the conventional cell.", "The remaining notes are on the crystal's structure and ground state.", "The gap in r²SCAN+rVV10 is typically 20 to 30% too narrow, by our tests."], "structure": {"cell": {"a": 7.522, "b": 7.996, "c": 6.954, "beta": 104.21}, "sites": [["Ba", "4e", 0.1809, 0.0769, 0.3064], ["Mg", "4e", 0.3609, 0.6661, 0.3552], ["S", "4e", 0.1223, 0.7458, 0.529], ["S", "4e", 0.434, 0.119, 0.7594]], "relaxed_in": "r²SCAN+rVV10", "starting_structure": "a calculated one from the Alexandria database"}, "values": {"r²SCAN_gap_without_the_coupling_eV": 2.7, "r²SCAN_gap_with_the_coupling_eV": 2.7, "valence_top_at": "Γ", "conduction_bottom_at": "near k = (0.5, 0.33, 0)", "valence_spin_splitting_meV": 0, "valence_spin_splitting_coefficient_α_eV_Å": 0, "conduction_spin_splitting_meV": 0, "conduction_spin_splitting_coefficient_α_eV_Å": 0}, "ground_state": {"method": "r²SCAN+rVV10", "program": "dft", "energy_above_hull_meV_per_atom": 49, "magnetic_order": "none"}, "notes_on_the_results": {"notes": ["Without the coupling, neither edge is a threefold level that lies clear of the other bands, so no split-off energy is given.", "The remaining notes are on the crystal's structure and ground state.", "Another structure of this formula, one from OQMD in space group Pmmn, lies 31 meV per atom below the crystal."]}, "run_times": {"this_property": ["r²SCAN single point (16 atoms, 24 k-points): 12 s on 4 vCPUs (Intel Xeon).", "r²SCAN single point (16 atoms, 120 k-points): 10 s on 16 vCPUs (AMD EPYC).", "r²SCAN single point with band energies, 2 runs (16 atoms, 24 k-points): 7 s (bands at 47 k-points) and 14 s (bands at 81 k-points) on 16 vCPUs.", "r²SCAN single point with band energies (16 atoms, 24 k-points, bands at 23 k-points): 11 s on 4 vCPUs (Intel Xeon).", "r²SCAN+SOC single point with band energies (16 atoms, 24 k-points, with a search for the band edges over many further k-points): 19 s on 16 vCPUs (Intel Xeon).", "Together these used 15 vCPU-minutes."]}}